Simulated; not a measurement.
{"material": "amorphous Ge₅₀Pb₃₆Al₁₄ oxide", "nominal_atomic_percent": {"Al": 5.45, "Ge": 19.46, "O": 61.09, "Pb": 14.01}, "how_its_cells_were_made": "The learned potential PET-MAD-S 1.6 cooled 6 melts of about 100 atoms (starting temperature 3400 to 3800 K) at 76 to 84 K/ps, with its pressure corrected to DFT's, to 45% of their starting temperature, and then to 300 K in a few ps. VASP, in r²SCAN+rVV10 without spin, then relaxed each glass's atoms and volume at 0 K. Springs kept the hot anions from pairing. So fast a quench leaves more disorder than a real glass has, and the composition may really crystallise or unmix.", "cell": "Number 5 of 6. One cell's values scatter about the glass's.", "atoms_in_the_cell": {"Al": 6, "Ge": 19, "O": 61, "Pb": 14}, "structure": {"method": "A learned potential's quench, last relaxed in r²SCAN+rVV10 by our DFT code.", "cubic_cell_side_angstrom": 11.476, "positions_angstrom": {"Al": [[5.95, 2.77, 10.0], [1.58, 0.18, 0.39], [9.87, 8.02, 2.61], [5.83, 5.92, 10.24], [3.83, 10.2, 10.47], [5.57, 4.59, 1.78]], "Ge": [[0.26, 2.9, 11.11], [4.04, 9.01, 4.03], [10.62, 5.31, 6.42], [3.74, 8.08, 6.93], [7.63, 8.06, 9.96], [8.18, 9.99, 1.08], [5.96, 1.37, 7.11], [10.78, 2.66, 7.91], [5.21, 6.24, 4.79], [2.98, 7.06, 9.78], [10.0, 7.94, 7.87], [5.92, 9.91, 8.09], [1.23, 9.35, 2.8], [3.34, 2.58, 0.41], [7.37, 1.98, 1.31], [0.77, 3.13, 5.19], [5.42, 10.97, 1.93], [8.42, 7.2, 5.27], [1.07, 9.74, 8.11]], "O": [[2.82, 8.53, 2.87], [10.83, 3.15, 9.59], [5.46, 8.52, 7.15], [0.12, 8.02, 2.89], [0.34, 9.9, 9.65], [1.36, 11.25, 7.26], [7.29, 2.54, 11.12], [6.63, 1.74, 8.72], [7.4, 9.65, 9.02], [7.95, 0.09, 0.4], [4.57, 10.63, 3.44], [4.03, 6.03, 10.76], [11.01, 4.0, 0.74], [5.94, 1.14, 2.03], [6.94, 6.3, 5.38], [4.45, 2.11, 10.59], [6.45, 11.14, 6.91], [0.85, 2.8, 7.1], [4.69, 10.66, 9.03], [10.53, 6.27, 7.85], [5.79, 4.37, 9.31], [5.07, 4.68, 5.85], [5.82, 7.81, 10.21], [11.31, 8.85, 7.15], [2.56, 8.83, 8.05], [1.99, 3.23, 10.87], [9.69, 6.4, 1.97], [9.04, 0.61, 4.29], [6.79, 2.38, 5.97], [2.66, 1.25, 1.33], [4.27, 1.68, 7.0], [2.54, 11.34, 10.45], [0.95, 10.45, 4.1], [9.64, 5.94, 5.12], [9.65, 9.67, 1.93], [6.87, 9.96, 2.3], [8.97, 2.08, 2.01], [1.16, 10.18, 1.25], [7.65, 6.29, 9.71], [9.49, 8.26, 9.49], [6.88, 3.5, 2.21], [5.39, 7.92, 4.01], [2.5, 3.31, 4.92], [5.04, 5.31, 3.31], [9.81, 3.81, 6.93], [0.15, 1.19, 0.02], [3.42, 9.39, 5.62], [1.28, 6.77, 9.81], [11.06, 3.48, 3.87], [4.81, 10.32, 0.47], [3.77, 6.72, 8.2], [9.95, 1.17, 7.73], [4.09, 3.7, 1.47], [0.41, 1.36, 4.99], [8.73, 8.3, 3.98], [6.25, 5.59, 0.52], [8.62, 8.12, 6.76], [3.65, 6.78, 5.64], [0.71, 5.0, 5.75], [3.21, 8.57, 10.73], [7.99, 8.52, 0.17]], "Pb": [[10.57, 11.26, 5.98], [4.66, 2.96, 4.29], [4.8, 7.7, 0.84], [8.51, 0.49, 9.61], [8.62, 2.96, 4.15], [2.48, 0.26, 5.22], [0.09, 8.22, 11.02], [0.24, 5.28, 2.5], [7.55, 10.43, 4.58], [3.01, 4.72, 6.97], [2.67, 1.43, 8.72], [8.7, 5.1, 0.32], [10.81, 0.86, 2.69], [7.0, 4.49, 7.23]]}}, "density": {"method": "The volume that VASP's r²SCAN+rVV10 gave after the learned potential's quench.", "known_error": "It was 4% from the measured density (root mean square) in 45 oxide glasses and dense films.", "g_per_cm3": 5.95}, "thermal_conductivity": {"method": "Calculated by the harmonic theory of Allen and Feldman, in r²SCAN+rVV10 without spin, by our plane-wave PAW DFT code. That relaxed the cell's atoms again at its volume, to 0.003 eV/Å, and found its force constants by perturbation theory, at 500 eV and Γ. They were interpolated to 4×4×4 wavevectors, with the long-ranged forces of the Born charges. A mode's diffusivity sums its couplings to the others by the heat flux, and we gave that sum's delta function a Gaussian's standard deviation of 1 meV, which is four spacings of the lower half of the modes. The modes have Bose–Einstein statistics, and the structure is frozen at every temperature. Anharmonicity, the long free paths of sound waves, any electrons' heat and a film's interfaces are left out.", "known_error": "It usually reads low, and it failed its check on films. For about 55 bulk oxide glasses at room temperature, it gave a median 0.8 of the measured value, and 0.65 to 1.1 for eight in ten. About a quarter of those were measured as diffusivities, which we multiplied by our own heat capacities. For 19 oxide and nitride films the median was 0.8 too, but that range was 0.5 to 1.6, and it predicted the changes between one laboratory's films no better than assuming none. In–Zn and In–Ga–Zn oxides read 0.45 to 0.75, and no oxide of Hf or Zr could be checked. Other temperatures are nearly unchecked, and the cold values can be much lower still, as Si₃N₄'s was at 100 K.", "cautions": ["Some of these results are doubtful; see the notes after them."], "at_300_k_w_per_m_k": 0.531, "along_x_y_and_z_at_300_k_w_per_m_k": [0.502, 0.548, 0.544], "by_temperature_w_per_m_k": {"100 K": 0.309, "150 K": 0.401, "200 K": 0.461, "250 K": 0.502, "300 K": 0.531, "400 K": 0.567, "500 K": 0.588, "600 K": 0.6}, "notes_on_the_results": {"cautions": ["In this cell, some interpolated modes away from Γ are imaginary, and are left out."]}}, "dielectric_response": {"method": "Perturbation theory in r²SCAN+rVV10 by our DFT code, on a shifted 2×2×2 mesh, with the ions' part from the harmonic modes at Γ. One soft mode can dominate that part in a cell.", "known_error": "These weren't themselves checked against measurements. In 356 oxide cells both constants were a median 2% above those of a method in VASP, whose static constant erred by about 25% against measured oxides. That one was 1.6 to 1.8 times too high for five of nine films with much La or Zr, and only 0.4 to 0.6 of the four highest measured constants, those of Nb₂O₅, SrTa₂O₆, LaLuO₃ and a bismuth borate.", "electronic_dielectric_constant": 3.71, "static_dielectric_constant": 16.4, "mean_born_charges_e": {"Al": 2.83, "Ge": 3.47, "O": -2.04, "Pb": 2.98}}, "run_times": ["r²SCAN+rVV10 relaxation, perturbation theory with a field and Allen–Feldman sums in our DFT code (100 atoms): 636 s on 16 vCPUs (AMD EPYC)."]}